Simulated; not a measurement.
{"formula": "Mn2O3Br", "space_group": "Pnma", "property": "magnetic ground state among collinear orders", "method": {"name": "r²SCAN+U (U = 1.7 eV on Mn)", "program": "dft", "known_error": "On oxides and halides with a U in our tests, it told rightly whether a magnet has a net moment or is an antiferromagnet in 158 of 184, missed measured ordered moments by 0.3 μB on average, and gave an order to 10 of 11 that really have none. Its competing phases and elements may have used one too. Put on one zero, their energies agreed within 0.13 meV per atom in nine of ten, but about one magnetic run in fifty ended in another state."}, "notes": ["The moments are spins alone, and a site's is that within a sphere whose radius is about 0.4 of its atom's shortest bond.", "A label such as Mn1 counts that element's sites, in the structure's order.", "In our tests on oxides, the gap in r²SCAN with a U missed measured ones by 0.5 eV on average, and was about as often too wide as too narrow."], "caution": "Some of these results are doubtful; see the notes after them.", "structure": {"cell": {"a": 5.851, "b": 6.703, "c": 8.382}, "sites": [["Mn", "4a", 0, 0, 0], ["Mn", "4c", 0.1761, 0.25, 0.2492], ["O", "4c", 0.1704, 0.25, 0.0245], ["O", "8d", 0.0667, 0.5652, 0.7776], ["Br", "4c", 0.1457, 0.25, 0.5443]], "relaxed_in": "r²SCAN+U (U = 1.7 eV on Mn)", "starting_structure": "a calculated one from the Materials Project"}, "values": {"magnetic_order": "antiferromagnetic", "kind_of_order_is_decided_in_this_method": true, "net_moment_μB_per_formula_unit": 0.0, "site_moments_μB": {"Mn1": [3.39, -3.39], "Mn2": [2.65, -2.65], "O1": [0.04, -0.04], "Br": [0.04, -0.04]}, "list_of_orders": [{"order": "the ground state's order (spins opposed in all of the Mn1–Mn2 pairs at 2.89 Å, all of the Mn2–Mn2 pairs at 2.94 Å and all of the Mn1–Mn1 pairs at 5.13 Å)", "energy_meV_per_magnetic_atom": -9.7}, {"order": "spins opposed in half of the Mn1–Mn2 pairs at 2.89 Å, half of the Mn2–Mn2 pairs at 2.94 Å and half of the Mn1–Mn1 pairs at 5.13 Å", "energy_meV_per_magnetic_atom": -2.9}, {"order": "spins opposed in 3/4 of the Mn1–Mn2 pairs at 2.89 Å, half of the Mn2–Mn2 pairs at 2.94 Å and all of the Mn1–Mn1 pairs at 5.13 Å", "energy_meV_per_magnetic_atom": -2.7}, {"order": "parallel spins", "energy_meV_per_magnetic_atom": 0}]}, "ground_state": {"method": "r²SCAN+U", "program": "dft", "energy_above_hull_meV_per_atom": 155}, "notes_on_the_results": {"notes": ["By their coarse meshes of k-points, the list's energies can be several meV off.", "Spins are opposed in all of the Mn1–Mn2 pairs at 2.87 Å and in all of the Mn2–Mn2 pairs at 2.93 Å.", "This is the lowest state found from 37 collinear starts. The list's distances and energies, per Mn, are from rougher runs with fewer k-points, on the structure relaxed from parallel spins. With the two compared states relaxed and with the full k-points, this state lies 13.5 meV per Mn below parallel spins. The list leaves out further states, from +3.3 up. In the list, the state at 0 is a metal.", "The electrons with a U may settle in several states, and this is the lowest that a search found in this cell."]}}